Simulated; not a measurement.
{"formula": "TaNi8", "space_group": "I4/mmm", "property": "orbital make-up of the electronic states", "method": {"name": "r²SCAN, with Löwdin's projections of the states", "program": "our DFT code", "known_error": "In our tests on 61 crystals, our DFT code and VASP agreed within 0.05 eV on a centre and 1 point on a share nine times in ten, but another choice of orbitals often changes a share by 10 to 60% of itself, and typically moves a centre by 0.1 eV, or by 0.3 for an early metal's d and 0.7 for a metal's p."}, "notes": ["Our DFT code projects the states on free atoms' orbitals, made orthogonal by Löwdin's method, and our own script averages over energy, so counts and shares are approximate.", "A shell's centre is the mean energy of the middle 80% of its filled states, over all its element's atoms, and its marks are the means around their 10% and 90% points. Its count includes its share of the bonds, so a formally empty shell has one too.", "Energies are from the Fermi level, and states are counted down to −12 eV, or −17 for Ta 5d. A shell may have gaps between its marks, so its centre is a mean and needn't be a level. Weight in a distant band can pull a mark far out, and the centre too.", "Densities of states are of both spins, and are converged to about 5%, except beside narrow peaks and in dips. Those at the Fermi level are averaged over about 0.1 eV, so beside a steep edge they take in its tail.", "The rest of the states lies in shells that aren't named, such as most elements' outer s, or in no orbital, as between the atoms. Most metals' empty p shells aren't projected on, so their neighbours' counts and shares take in part of that weight.", "These states are calculated without spin–orbit coupling, which would split Ta 5d."], "caution": "The crystal's structure or ground state is in some doubt; see the notes after the results.", "values": {"filled_shells": {"Ta 5d": {"electrons_per_atom": 4.1, "centre_eV": -3.64, "lower_mark_eV": -5.4, "upper_mark_eV": -1.3}, "Ni 3d": {"electrons_per_atom": 8.8, "centre_eV": -2.15, "lower_mark_eV": -4.1, "upper_mark_eV": -0.7}}, "states_at_the_fermi_level_per_eV_per_atom": 1.07, "mean_states_per_eV_per_atom_in_ranges_from_the_fermi_level": {"−1.5 to 0 eV": 1.85, "−0.3 to 0 eV": 0.93, "0 to 0.3 eV": 0.88, "0 to 1.5 eV": 0.63}, "shares_at_the_fermi_level_percent": {"Ni 3d": 91, "Ta 5d": 3, "the rest": 6}, "states_at_the_fermi_level_per_eV_per_atom_of_its_element": {"Ta 5d": 0.24, "Ni 3d": 1.1}}, "structure": {"cell": {"a": 7.534, "c": 3.538}, "sites": [["Ta", "2a", 0, 0, 0], ["Ni", "8h", 0.3303, 0.3303, 0], ["Ni", "8i", 0.3369, 0, 0]], "relaxed_in": "r²SCAN", "starting_structure": "a calculated one from the Alexandria database"}, "ground_state": {"method": "r²SCAN", "program": "our DFT code", "energy_above_hull_meV_per_atom": 24, "magnetic_order": "ferromagnetic"}, "notes_on_the_results": {"notes": ["Within 1.5 eV of the Fermi level the density of states, per eV and atom and averaged over about 0.1 eV, is highest (2.47) at −1.15 eV. Within 1.5 eV of the Fermi level it is lowest (0.39) at +0.55 eV.", "The remaining notes are on the crystal's structure and ground state.", "DFT often gives a metal weak moments that the real one lacks, so this one's may not be real."]}, "run_times": {"this_property": ["Our DFT code, r²SCAN single point with density of states (9 atoms, 11×11×11 k-mesh, 20×20×20 k-mesh for the density of states, spin-polarised): 84 s on 16 vCPUs (AMD EPYC)."]}}